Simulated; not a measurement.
{"formula": "Zn2MnPuO6", "space_group": "C2/c", "property": "relaxed structure and formation energy", "method": {"name": "r²SCAN+U (U = 1.7 eV on Mn and 1 eV on Pu)", "program": "dft", "known_error": "On 18 oxides and halides of Np and Pu in our tests, each left out of the fit of its elements' energies, it missed measured formation enthalpies by 0.04 eV per atom on average, but, partly against estimated enthalpies, it put some halides 0.05 to 0.27 too low."}, "notes": ["A learned potential took the relaxation's first steps, and DFT finished it. No distortion of lower symmetry was looked for, except any that an order of spins or orbitals brings, so the crystal may be unstable against one.", "The values with spin–orbit coupling rest on a further run, with no atom moved and the spins started along c. All the others leave it out.", "The hull is built from a list of measured and predicted phases of these elements, in the same method. Most of those were relaxed by a learned potential and then loosely by DFT, which in a few left the potential's cell as it was.", "The energies of the metals with a U, and of O₂, F₂ and Cl₂, each have a shift that is fitted to measured formation enthalpies.", "The density takes Pu's mass number as 244.", "A label such as O1 counts that element's sites, in the structure's order.", "The formation energy is relative to hcp Zn, Mn's fitted energy, Pu's fitted energy and O₂'s fitted energy.", "Our list of phases has no other structure of this formula, so none was compared.", "The moments on plutonium are the spins alone, without the orbital moment, which opposes the spin and is usually as large or larger. The real moments on plutonium, and their order, may be quite different, or they may vanish.", "Plutonium has no stable isotope, so this crystal is radioactive.", "The formation energy isn't corrected for spin–orbit coupling.", "In our tests on oxides, the gap in r²SCAN with a U missed measured ones by 0.5 eV on average, and was about as often too wide as too narrow.", "r²SCAN+U can choose the wrong magnetic order, or give one to a crystal that really has none."], "caution": "Some of these results are doubtful; see the notes after them.", "structure": {"cell": {"a": 10.111, "b": 9.374, "c": 5.379, "beta": 102.96}, "sites": [["Zn", "8f", 0.1959, 0.0928, 0.3263], ["Mn", "4e", 0, 0.4118, 0.25], ["Pu", "4e", 0, 0.7751, 0.25], ["O", "8f", 0.1097, 0.2533, 0.1219], ["O", "8f", 0.1022, 0.4144, 0.5961], ["O", "8f", 0.1368, 0.0809, 0.6409]], "relaxed_in": "r²SCAN+U (U = 1.7 eV on Mn and 1 eV on Pu)", "before_relaxation": {"source": "a calculated one from the Alexandria database", "space_group": "C2/c", "cell": {"a": 10.089, "b": 9.544, "c": 5.53, "beta": 100.39}, "sites": [["Zn", "8f", 0.191, 0.0883, 0.3125], ["Mn", "4e", 0, 0.4119, 0.25], ["Pu", "4e", 0, 0.7676, 0.25], ["O", "8f", 0.1059, 0.2434, 0.0958], ["O", "8f", 0.1088, 0.409, 0.6209], ["O", "8f", 0.1328, 0.0861, 0.6337]]}}, "values": {"formation_energy_eV_per_atom": -2.174, "energy_above_hull_meV_per_atom": 176, "band_gap_eV": 1.11, "gap_is_direct": false, "least_direct_gap_eV": 1.23, "density_g_per_cm3": 7.03, "volume_Å3_per_atom": 12.42, "magnetic_order": "antiferromagnetic", "kind_of_order_is_decided_in_this_method": true, "net_moment_μB_per_formula_unit": 0.0, "band_gap_with_spin_orbit_eV": 1.15, "dimensions_of_bonding": 3, "is_polar": false, "nearest_neighbours_Å": {"Mn–O": 1.92, "Zn–O": 1.92, "Pu–O": 2.08}, "neighbours": {"Zn": "4 O at 1.92 to 1.99 Å [ZnO₄ tetrahedron, angles 105 to 117°]", "Mn": "6 O (2 at 1.92, 2 at 2.06 and 2 at 2.19 Å) [MnO₆ octahedron, uneven bonds, angles 80 to 99°]", "Pu": "6 O (2 at 2.08, 2 at 2.11 and 2 at 2.30 Å) [PuO₆ octahedron, uneven bonds, angles 75 to 100°]", "O1": "1 Zn at 1.95 Å, 1 Mn at 2.06 Å and 1 Pu at 2.08 Å", "O2": "2 Mn at 1.92 and 2.19 Å, 1 Zn at 1.99 Å and 1 Pu at 2.30 Å", "O3": "2 Zn at 1.92 and 1.93 Å and 1 Pu at 2.11 Å"}, "shortest_distances_of_other_pairs_Å": {"Mn–Mn": 3.16, "Zn–Zn": 3.2, "Mn–Pu": 3.21, "Zn–Mn": 3.39, "Zn–Pu": 3.51}, "lowest_mixture_of_other_formulas": [{"formula": "Zn2MnO4", "space_group": "P4_322", "share_of_atoms": 0.7, "formation_energy_eV_per_atom": -1.81, "structure_is_by_analogy": true}, {"formula": "PuO2", "space_group": "Fm-3m", "share_of_atoms": 0.3, "formation_energy_eV_per_atom": -3.613, "structure_is_from": "the Materials Project"}], "energy_above_that_mixture_meV_per_atom": 176}, "notes_on_the_results": {"notes": ["Through its 4 O, Zn shares corners with 2 Zn (Zn–O–Zn 112°), 3 Mn and 4 Pu. Through its 6 O, Mn shares edges with 2 Mn and 3 Pu, and corners with 6 Zn. Through its 6 O, Pu shares edges with 3 Mn, and corners with 8 Zn.", "Occupations of the d and f shells' natural orbitals, out of 1 for each spin, with U = 1.7 eV on Mn and 1 eV on Pu: Mn, majority 1.00, 0.99 × 2, 0.97, 0.47 and minority 0.24, 0.15, 0.08, 0.07, 0.05; Pu, majority 0.99 × 3, 0.43, 0.27 × 2, 0.09 and minority 0.22, 0.16, 0.15, 0.09, 0.06, 0.05, 0.01. These 5f orbitals are found without spin–orbit coupling, which would mix them, so the real states are combinations of them.", "The electrons with a U may settle in several states, and this is the lowest that a search found in this cell.", "The band gap is indirect, from the zone-boundary point k = (1, 0, −0.5) to the zone-boundary point k = (0, 0, 0.5). The least direct gap lies at the zone-boundary point k = (1, 0, −0.5). Here k is in the reciprocal axes of the conventional cell."]}, "run_times": {"relaxation_and_ground_state": ["The learned potential PET-OMat, first guess at the structure, which DFT may not use (20 atoms): 11 s on 4 vCPUs (AMD EPYC).", "r²SCAN+U single point, 10 runs (20 atoms, spin-polarised): from 78 s to 3.0 min (both of those: 48 k-points, light settings) on 4 vCPUs (Intel Xeon), summing to 22 min.", "r²SCAN+U single point, 25 runs (spin-polarised): from 23 s (40 atoms, 24 k-points, light settings) to 6.4 min (80 atoms, 20 k-points, light settings) on 16 vCPUs, summing to 29 min.", "r²SCAN+U search for the lowest filling of the orbitals, 2 runs (20 atoms, 12 k-points, spin-polarised, light settings): 66 s to 4.9 min each on 4 vCPUs (Intel Xeon).", "r²SCAN+U relaxation, 2 runs (20 atoms, spin-polarised): 3.1 min (40 k-points, 6 steps) and 10 min (144 k-points, 12 steps) on 16 vCPUs (Intel Xeon).", "r²SCAN+U single point with band energies, 4 runs (20 atoms, spin-polarised): from 43 s (30 k-points, bands at 12 k-points) to 2.3 min (144 k-points, bands at 44 k-points) on 16 vCPUs, summing to 6.1 min.", "r²SCAN+U+SOC single point with band energies (20 atoms, 30 k-points, bands at 12 k-points): 3.3 min on 16 vCPUs (Intel Xeon).", "Together these used 16 vCPU-hours."]}}